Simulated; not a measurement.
{"formula": "KMgPuCl6", "space_group": "P-31c", "property": "magnetic ground state among collinear orders", "method": {"name": "r²SCAN+U (U = 1 eV on Pu)", "program": "dft", "known_error": "Our tests don't give its error for the magnetic order of a compound of Np or Pu, and it can choose the wrong order, or give one to a crystal that really has none."}, "notes": ["The moments are spins alone, and a site's is that within a sphere whose radius is about 0.4 of its atom's shortest bond.", "The values with spin–orbit coupling rest on a further run, with no atom moved and the spins started along c. All the others leave it out. A small change in an actinide's spin doesn't show that the coupling matters little.", "The moments on plutonium are the spins alone, without the orbital moment, which opposes the spin and is usually as large or larger. The real moments on plutonium, and their order, may be quite different, or they may vanish. With five 5f electrons plutonium's real moment is about 1 μB at most, and with six it is zero, so a larger spin here doesn't mean a larger real moment.", "With spin–orbit coupling a gap in r²SCAN+U is usually too narrow, so it needn't be nearer the real one than the gap without."], "caution": "Some of these results are doubtful; see the notes after them.", "structure": {"cell": {"a": 6.872, "c": 13.367}, "sites": [["K", "2b", 0, 0, 0], ["Mg", "2c", "1/3", "2/3", 0.25], ["Pu", "2d", "2/3", "1/3", 0.25], ["Cl", "12i", 0.0243, 0.3787, 0.1409]], "relaxed_in": "r²SCAN+U (U = 1 eV on Pu)", "starting_structure": "a calculated one from the Alexandria database"}, "values": {"magnetic_order": "ferromagnetic", "kind_of_order_is_decided_in_this_method": false, "net_moment_μB_per_formula_unit": 5.0, "magnetisation_T": 0.21, "site_moments_μB": {"Pu": 4.72}, "with_spin_orbit": {"sizes_of_spin_moments_μB": {"Pu": 4.56}, "net_spin_moment_μB_per_formula_unit": 4.86}, "without_it_on_the_same_k_points": {"sizes_of_spin_moments_μB": {"Pu": 4.72}, "net_spin_moment_μB_per_formula_unit": 5.0}, "list_of_orders": [{"order": "parallel spins", "energy_meV_per_magnetic_atom": 0}, {"order": "spins opposed in none of the Pu–Pu pairs at 6.87 Å and half at 7.77 Å", "energy_meV_per_magnetic_atom": 0.0}, {"order": "spins opposed in none of the Pu–Pu pairs at 6.87 Å and all at 7.77 Å", "energy_meV_per_magnetic_atom": 0.0}, {"order": "spins opposed in 2/3 of the Pu–Pu pairs at 6.87 Å and half at 7.77 Å", "energy_meV_per_magnetic_atom": 0.1}]}, "ground_state": {"method": "r²SCAN+U", "program": "dft", "energy_above_hull_meV_per_atom": 26}, "notes_on_the_results": {"notes": ["By their coarse meshes of k-points, the list's energies can be several meV off.", "The lowest orders that were compared lie within 1 meV per magnetic atom of each other, so in this method the crystal would order only below about 10 K, if at all, unless other pairs of spins couple more strongly.", "The magnetic order is undecided, since the lowest states are too close to rank with confidence. One of them has opposed spins and no net moment, and the values are for another.", "This is the lowest state found from six collinear starts. The list's distances and energies, per Pu, are from rougher runs with fewer k-points, on the structure relaxed from parallel spins. With the full k-points, and relaxed only where that promised a gain, the best other state (spins opposed in none of the pairs at 6.87 Å and all at 7.77 Å) lies within 0.1 meV per Pu of it. The list leaves out further states, from +0.1 up.", "An order of the f orbitals shifts atoms by up to 0.02 Å, which is averaged out in the structure that is given.", "The electrons with a U may settle in several states, and this is the lowest that a search found in this cell. The orbitals with a U have less symmetry than the starting structure, and the atoms were free to follow. A run that starts from free atoms' orbitals, with high parallel spins, ends instead in a metal. That lies 55 meV per atom above the lowest state that a search of the orbitals finds, with both on a starting guess that a learned potential had relaxed and DFT hadn't."]}}